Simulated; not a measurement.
{"formula": "K2PaTe3O12", "space_group": "R-3m", "property": "electric field gradients and quadrupole couplings", "method": {"name": "r²SCAN", "program": "dft", "known_error": "In our tests on 74 crystals, 83 quadrupole couplings of various elements lay typically 10% from the measured ones, and within 25% four times in five, though small ones can be far off."}, "notes": ["The gradients are for atoms at rest. Vzz is the tensor's principal value of largest size. A coupling is the size of eQVzz/h, for the isotope's tabulated quadrupole moment Q (Stone, IAEA, INDC(NDS)-0833, 2021). A site's number counts its element's sites in the structure's order.", "Spin–orbit coupling is left out, which can move the gradients at and beside Pa and Te. In our tests it moved some heavy elements' by next to nothing, and Bi's in Bi₂Se₃ by over half.", "The remaining notes are on the crystal's structure and ground state.", "Few compounds of Pa have been made, so a missing competing phase is likelier than usual."], "caution": "Some of these results are doubtful; see the notes after them.", "values": {"sites": {"K": {"Vzz_1e21_V_per_m2": 0.23, "asymmetry": 0.0, "Vzz_axis": "along c", "isotope": "39K", "quadrupole_coupling_size_MHz": 0.33, "highest_NQR_line_MHz": 0.165}, "Pa": {"Vzz_1e21_V_per_m2": null}, "Te": {"Vzz_1e21_V_per_m2": -11.1, "asymmetry": 0.45}, "O1": {"Vzz_1e21_V_per_m2": 15.2, "asymmetry": 0.49, "isotope": "17O", "quadrupole_coupling_size_MHz": 9.38, "highest_NQR_line_MHz": 2.7}, "O2": {"Vzz_1e21_V_per_m2": 10.9, "asymmetry": 0.04, "isotope": "17O", "quadrupole_coupling_size_MHz": 6.73, "highest_NQR_line_MHz": 2.02}}}, "structure": {"cell": {"a": 7.345, "c": 19.068}, "sites": [["K", "6c", 0, 0, 0.3969], ["Pa", "3a", 0, 0, 0], ["Te", "9d", 0.5, 0, 0.5], ["O", "18h", 0.1316, 0.8684, 0.1831], ["O", "18h", 0.1373, 0.8627, 0.9329]], "relaxed_in": "r²SCAN", "starting_structure": "a calculated one from the Alexandria database"}, "ground_state": {"method": "r²SCAN", "program": "dft", "energy_above_hull_meV_per_atom": 41, "magnetic_order": "none"}, "notes_on_the_results": {"notes": ["In 10²¹ V/m², Vzz comes out as −35.3 (asymmetry 0.00) at Pa. That isn't given as a value, since the f shell may be partly filled, and this calculation can't be relied on for which of its orbitals are filled.", "At Te, O1 and O2, a coarser mesh of k-points may change the gradient by up to a quarter, or by 0.04 × 10²¹ V/m² where it is small.", "The remaining notes are on the crystal's structure and ground state.", "The crystal lies 41 meV per atom above another structure of this formula, one built by analogy with a form of K₂ThTe₃O₁₂, in space group P2_1/m.", "The ground state's Fermi level lies about 0.7 eV above a gap of about 1.9 eV, with 1 electron between them for every 18 atoms.", "By the formula's charges, its Te has a partly filled s shell, so in the real crystal those ions may split into two valences and open a gap. In our tests BaBiO₃, SrBiO₃ and BiO₂ were metals with one Bi site, but had gaps in lower forms with two."]}, "run_times": {"this_property": ["r²SCAN single point with electric field gradients, 2 runs (18 atoms): 10 s (9×9×9 k-mesh) and 10 s (7×7×7 k-mesh) on 16 vCPUs (AMD EPYC)."]}}